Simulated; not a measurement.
{"formula": "Mg5O4(OH)2", "space_group": "P-3m1", "property": "refractive index and optical absorption", "method": {"name": "r²SCAN+rVV10 by independent particles, moved to HSE06's gap, without excitons, local fields, phonons or spin–orbit coupling", "program": "dft", "known_error": "In our tests on 54 crystals with direct gaps over 1.2 eV, it missed the refractive index measured below the gap by 3% on average, while Abbe numbers were about a quarter too high, and absorption near the edge was often only half the measured."}, "notes": ["Local fields would lower the index and the absorption most for light polarised perpendicular to its layers. In our tests on four layered semiconductors, that index less the one within the layers was 0.2 to 0.6 too high, so a large birefringence may be half the real one, and a small one many times too small or of the wrong sign.", "The onsets share the error of HSE06's gap. In our tests on 19 crystals other than halides to which it gave over 6 eV, HSE06 missed the measured gap, mostly an edge of absorption, by 0.65 eV on average, and was usually too narrow.", "The remaining notes are on the crystal's structure and ground state.", "The gap in r²SCAN+rVV10 is typically 20 to 30% too narrow, by our tests."], "values": {"refractive_index_at_long_wavelengths": 1.64, "electronic_permittivity": 2.7, "refractive_index_at_589_nm": 1.66, "refractive_index_at_589_nm_by_polarisation": {"across c": 1.65, "along c": 1.67}, "birefringence_at_long_wavelengths": 0.017, "birefringence_at_589_nm": 0.016, "abbe_number": 68, "onset_of_direct_absorption_at_1_per_μm_eV": 6.04, "onset_above_band_gap_eV": 0.03, "onset_of_direct_absorption_at_10_per_μm_eV": 7.28, "direct_absorption_at_589_nm_per_μm": 0, "efficiency_of_an_ideal_solar_cell_0.5_μm_thick_by_direct_absorption_percent": 0.0}, "structure": {"cell": {"a": 3.002, "c": 14.545}, "sites": [["Mg", "1a", 0, 0, 0], ["Mg", "2d", "1/3", "2/3", 0.1659], ["Mg", "2d", "1/3", "2/3", 0.6676], ["O", "2c", 0, 0, 0.2489], ["O", "2d", "1/3", "2/3", 0.4054], ["O", "2d", "1/3", "2/3", 0.9171], ["H", "2d", "1/3", "2/3", 0.4713]], "relaxed_in": "r²SCAN+rVV10", "starting_structure": "a calculated one from the Materials Project"}, "ground_state": {"method": "r²SCAN+rVV10", "program": "dft", "energy_above_hull_meV_per_atom": 17, "magnetic_order": "none"}, "notes_on_the_results": {"notes": ["Every transition is moved up by 1.07 eV, which makes the least direct gap 6.01 eV, as in HSE06. That is also its band gap.", "The transition across r²SCAN+rVV10's least direct gap, at Γ, is allowed: its Kane energy 2|p|²/m is 2.82 eV, as a mean over polarisations (4.2 across c and 0.00 along c). That is summed over the 2 transitions within about 0.03 eV of the lowest.", "Some polarisation reaches 1 per μm at 6.02 eV, and at 6.21 eV all of them do, a spread of 0.19 eV. By axis, it is first reached at 6.02 eV across c and 6.21 eV along c."]}, "run_times": {"this_property": ["HSE06 single point (13 atoms, 72 k-points): 11 s on 16 vCPUs (Intel Xeon).", "r²SCAN+rVV10 single point with independent-particle optics (13 atoms, 162 k-points, 74 bands, k·p interpolation between the k-points): 22 s on 4 vCPUs (AMD EPYC).", "r²SCAN+rVV10 single point with independent-particle optics (13 atoms, 162 k-points, 1 k-point for the optics, 21 empty bands): 9 s on 4 vCPUs (AMD EPYC).", "Together these used 5.0 vCPU-minutes."]}}